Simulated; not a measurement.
{"formula": "Ni3Pt", "space_group": "Pmmm", "property": "surface energy and work function", "of": {"face": "(1 1 0)", "termination": "Ni3Pt, with Ni3Pt at 2.11 Å beneath it as cut"}, "method": {"name": "r²SCAN on a slab", "program": "dft", "known_error": "In our r²SCAN tests on four faces of Fe and Ni, work functions were 0.25 to 1.0 eV too low, and Fe's mean surface energy matched measurement; other magnets' are untested."}, "notes": ["The slab was started in the crystal's magnetic order, and no other was tried at the face.", "The surface stress is rough: in our test on one face of a metal, it went from 0.8 to 1.9 N/m with the mesh and the thickness.", "The moments are sizes, for each element's outermost atoms, however deep those lie. Each is within a sphere whose radius is about 0.4 of its atom's shortest bond, so a change in that bond at the face changes the value by that alone.", "The cut breaks 30.9 Ni–Ni (2.51 to 2.62 Å), 17.7 Ni–Pt (2.59 Å) and 4.4 Pt–Pt (2.62 Å) bonds per nm², for the two new faces together.", "The slab is bare and stoichiometric. A learned potential (PET-OMat) chose its cut and starting positions, from which r²SCAN relaxed it. A reconstruction may have been missed, and no other thickness was tried.", "The values leave out spin–orbit coupling.", "The remaining notes are on the crystal's structure and ground state.", "r²SCAN can give a metal moments that are too large, or that the real one lacks, and can choose the wrong order."], "structure": {"cell": {"a": 2.622, "b": 3.531, "c": 5.146}, "sites": [["Ni", "1a", 0, 0, 0], ["Ni", "2t", 0.5, 0.5, 0.2346], ["Pt", "1c", 0, 0, 0.5]], "relaxed_in": "r²SCAN", "starting_structure": "a calculated one from the Alexandria database", "slab": {"atoms": 20, "thickness_A": 10.5, "surface_cell": {"a": 4.4, "b": 5.15, "gamma": 90.0}}}, "values": {"surface_energy_J_per_m2": 1.83, "work_function_eV": 4.97, "tensile_surface_stress_averaged_over_directions_N_per_m": 2.3, "outer_atoms_move_out_from_slab_middle_A": {"Ni": -0.06, "Pt": 0.04}, "moment_within_spheres_of_topmost_atoms_μB": {"Ni": 0.95, "Pt": 0.31}, "their_moment_within_spheres_in_the_crystal_μB": {"Ni": 0.89, "Pt": 0.37}}, "ground_state": {"method": "r²SCAN", "program": "dft", "energy_above_hull_meV_per_atom": 34, "magnetic_order": "ferromagnetic"}, "notes_on_the_results": {"notes": ["The remaining notes are on the crystal's structure and ground state.", "The crystal lies 34 meV per atom above another structure of this formula, one from the Materials Project in space group Pm-3m."]}, "run_times": {"this_property": ["The learned potential PET-OMat, first guess at the structure, which DFT may not use (4 atoms): 9 s on 4 vCPUs (AMD EPYC).", "The learned potential PET-OMat, screening and relaxations of candidate slabs, 3 runs (at most 96 atoms): from 21 s (1 face) to 1.8 min (12 faces) on 16 vCPUs (AMD EPYC), summing to 2.6 min.", "r²SCAN relaxation in a fixed cell, 6 runs (spin-polarised, cell with vacuum): from 45 s (20 atoms, 63 k-points, 4 steps) to 1.8 min (24 atoms, 84 k-points, 4 steps) on 16 vCPUs (AMD EPYC), summing to 6.7 min.", "r²SCAN single point, 11 runs (spin-polarised): from 17 s (4 atoms, 4,368 k-points) to 2.4 min (24 atoms, 168 k-points, cell with vacuum) on 16 vCPUs (AMD EPYC), summing to 11 min.", "Together these used 5.4 vCPU-hours.", "These runs were for 6 cuts of its faces together."]}}